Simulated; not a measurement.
{"material": "CdS₀.₈₁₂₅Te₀.₁₈₇₅/Al₀.₁₂₅Ga₀.₈₇₅As₀.₁₈₇₅Sb₀.₈₁₂₅ on In₀.₇₅Ga₀.₂₅As(110)", "family": "junctions between semiconductors of different families", "design": {"substrate": "In0.75Ga0.25As", "face": "110", "first": "CdS0.8125Te0.1875", "second": "Al0.125Ga0.875As0.1875Sb0.8125"}, "junction": "CdS₀.₈₁₂₅Te₀.₁₈₇₅/Al₀.₁₂₅Ga₀.₈₇₅As₀.₁₈₇₅Sb₀.₈₁₂₅ on In₀.₇₅Ga₀.₂₅As(110)", "substrate": "In0.75Ga0.25As", "face": "110", "method": "VASP. Each layer is strained to the substrate's lattice and relaxed in r²SCAN+rVV10. Its band edges are HSE06's, plus the shift that spin–orbit coupling gives the valence edge in r²SCAN. A superlattice of the two, relaxed in r²SCAN, lines them up. An alloy's conduction edge is the centre of its lowest unfolded valley. Its valence edge comes from the centre of its cell's three top levels, split again by the standard three-band formula, with its parents' calculated splitting under this strain and the cell's own strength of spin–orbit coupling.", "check_against_measurements": {"summary": "Against 14 measured junctions between families, the barrier for holes missed by 0.38 eV on average and by up to 0.75. Ten have germanium or its tin alloy as one side, six of them from one laboratory, and all ten steps came out too large in size. Only two join a III–V to a II–VI, and both came out about 0.2 eV too small. The other two, with silicon and copper chloride, came out 0.6 eV too small, and silicon-rich layers were left out of these rules after that was seen. Ten were measured on (001), where the offset depends on the interface's make-up, and all were calculated on (110). Barriers for electrons missed by 0.34 on average, their changes were no better than predicting none, and the gaps weren't scored.", "properties": {"barrier for holes": {"bar": "missed, with values 0.38 eV off on average against a bar of 0.34, though its error in a change is 0.17 where predicting no change has 0.49", "least_change_taken_as_resolved": "0.65 eV"}}, "failed": {"barrier for electrons": "an error in a change of 0.34 eV, against a bar of 0.17 and 0.33 for predicting no change"}}, "limits": "The atoms are at rest and the interfaces abrupt. Each layer is taken as coherent and uniform, whether or not it could be grown so. This method's gaps are mostly too small, by up to about 0.3 eV in cubic III–V compounds, 0.5 in cubic II–VI ones and 0.9 in ZnO, so it can close a narrow gap that is really open. Real interfaces between families mix and dope each other, which is left out. Against the centre of the top levels in cells of 256 atoms, in r²SCAN without spin–orbit coupling, an alloy's valence edge was mostly within 0.04 eV, but up to 0.12 too low in alloys of very unlike anions, whose highest, partly localised level lay up to 0.18 above it. The small cell also mixes the valleys, so the conduction edge can lie 0.3 eV above the cell's lowest level, and is then uncertain by about 0.1.", "definition": "A barrier is the step in energy that a carrier meets in passing from the first layer into the second, as the mean of the superlattice's two interfaces. For electrons it is the second layer's conduction edge less the first's, and for holes the first layer's valence edge less the second's.", "barriers_eV": {"HSE06": {"electrons": 0.661, "holes": -1.357}, "HSE06 with spin–orbit coupling": {"electrons": 0.661, "holes": -1.419}}, "alignment_as_calculated": "of type II, with electrons in the first layer and holes in the second, whose edges lie 0.11 eV apart (within the method's error of touching)", "first_layer": {"material": "CdS0.8125Te0.1875", "cell": "one special quasirandom structure of 32 atoms", "unstrained_a_by_Vegards_law_A": 5.987, "mean_strain_in_plane_percent": -0.17, "strain_along_growth_axis_percent": 0.08, "mean_tensile_stress_in_plane_GPa": -0.0, "mean_bond_lengths_A": {"Cd–S": 2.552, "Cd–Te": 2.778}, "band_gap_eV": {"HSE06": 1.651, "HSE06 with spin–orbit coupling": 1.524}, "HSE06_valleys_above_conduction_edge_eV": {"Γ": [0.0], "L": [1.79, 1.79, 1.77, 1.77], "X": [2.26, 2.26, 2.16], "Δ": [2.36, 2.36, 2.27]}, "splitting_of_top_two_valence_bands_from_its_parents_under_this_strain_eV": 0.009, "small_cells_own_highest_level_above_the_valence_edge_eV": 0.282, "structure_before_relaxing": {"cell_A": [[8.453, 0.0, 0.0], [0.0, 11.954, 0.0], [0.0, 0.0, 8.475]], "symbols": ["Cd", "S", "Cd", "S", "Cd", "S", "Cd", "S", "Cd", "S", "Cd", "S", "Cd", "S", "Cd", "Te", "Cd", "S", "Cd", "S", "Cd", "S", "Cd", "Te", "Cd", "S", "Cd", "S", "Cd", "S", "Cd", "Te"], "positions_A": [[0.0, 0.0, 1.059], [0.0, 1.494, 3.178], [2.113, 2.988, 3.178], [2.113, 4.483, 1.059], [0.0, 0.0, 5.297], [0.0, 1.494, 7.416], [2.113, 2.988, 7.416], [2.113, 4.483, 5.297], [0.0, 5.977, 1.059], [0.0, 7.471, 3.178], [2.113, 8.966, 3.178], [2.113, 10.46, 1.059], [0.0, 5.977, 5.297], [0.0, 7.471, 7.416], [2.113, 8.966, 7.416], [2.113, 10.46, 5.297], [4.226, 0.0, 1.059], [4.226, 1.494, 3.178], [6.34, 2.988, 3.178], [6.34, 4.483, 1.059], [4.226, 0.0, 5.297], [4.226, 1.494, 7.416], [6.34, 2.988, 7.416], [6.34, 4.483, 5.297], [4.226, 5.977, 1.059], [4.226, 7.471, 3.178], [6.34, 8.966, 3.178], [6.34, 10.46, 1.059], [4.226, 5.977, 5.297], [4.226, 7.471, 7.416], [6.34, 8.966, 7.416], [6.34, 10.46, 5.297]]}, "structure_after_relaxing": {"cell_A": [[8.453, 0.0, 0.0], [0.0, 11.954, 0.0], [0.0, 0.0, 8.474]], "symbols": ["Cd", "S", "Cd", "S", "Cd", "S", "Cd", "S", "Cd", "S", "Cd", "S", "Cd", "S", "Cd", "Te", "Cd", "S", "Cd", "S", "Cd", "S", "Cd", "Te", "Cd", "S", "Cd", "S", "Cd", "S", "Cd", "Te"], "positions_A": [[0.012, -0.049, 1.059], [0.039, 1.539, 3.079], [2.113, 3.043, 3.161], [2.113, 4.477, 1.059], [-0.001, 0.296, 5.296], [0.039, 1.539, 7.513], [2.113, 3.043, 7.431], [2.113, 4.478, 5.296], [0.006, 5.891, 1.059], [0.021, 7.419, 3.101], [2.113, 8.869, 3.013], [2.113, 10.47, 1.059], [0.141, 6.108, 5.296], [0.021, 7.419, 7.491], [2.113, 8.869, 7.58], [2.113, 10.453, 5.296], [4.215, -0.049, 1.059], [4.188, 1.539, 3.079], [6.34, 2.891, 3.017], [6.34, 4.491, 1.059], [4.227, 0.296, 5.296], [4.188, 1.539, 7.513], [6.34, 2.891, 7.576], [6.34, 4.478, 5.296], [4.22, 5.891, 1.059], [4.206, 7.419, 3.101], [6.34, 8.835, 3.031], [6.34, 10.46, 1.059], [4.085, 6.108, 5.296], [4.206, 7.419, 7.491], [6.34, 8.835, 7.561], [6.34, 10.453, 5.296]]}}, "second_layer": {"material": "Al0.125Ga0.875As0.1875Sb0.8125", "cell": "one special quasirandom structure of 32 atoms", "unstrained_a_by_Vegards_law_A": 6.029, "mean_strain_in_plane_percent": -0.86, "strain_along_growth_axis_percent": 0.57, "mean_tensile_stress_in_plane_GPa": -1.1, "mean_bond_lengths_A": {"Al–As": 2.468, "Al–Sb": 2.648, "Ga–As": 2.491, "Ga–Sb": 2.626}, "band_gap_eV": {"HSE06": 0.955, "HSE06 with spin–orbit coupling": 0.766}, "HSE06_valleys_above_conduction_edge_eV": {"Γ": [0.0], "L": [0.25, 0.27, 0.09, 0.11], "Δ": [0.47, 0.47, 0.36], "X": [0.55, 0.55, 0.37]}, "splitting_of_top_two_valence_bands_from_its_parents_under_this_strain_eV": 0.069, "small_cells_own_highest_level_above_the_valence_edge_eV": 0.015, "structure_before_relaxing": {"cell_A": [[8.453, 0.0, 0.0], [0.0, 11.954, 0.0], [0.0, 0.0, 8.571]], "symbols": ["Al", "Sb", "Ga", "As", "Ga", "Sb", "Ga", "Sb", "Ga", "Sb", "Ga", "As", "Ga", "Sb", "Ga", "Sb", "Ga", "Sb", "Al", "As", "Ga", "Sb", "Ga", "Sb", "Ga", "Sb", "Ga", "Sb", "Ga", "Sb", "Ga", "Sb"], "positions_A": [[0.0, 0.0, 1.071], [0.0, 1.494, 3.214], [2.113, 2.988, 3.214], [2.113, 4.483, 1.071], [0.0, 0.0, 5.357], [0.0, 1.494, 7.499], [2.113, 2.988, 7.499], [2.113, 4.483, 5.357], [0.0, 5.977, 1.071], [0.0, 7.471, 3.214], [2.113, 8.966, 3.214], [2.113, 10.46, 1.071], [0.0, 5.977, 5.357], [0.0, 7.471, 7.499], [2.113, 8.966, 7.499], [2.113, 10.46, 5.357], [4.226, 0.0, 1.071], [4.226, 1.494, 3.214], [6.34, 2.988, 3.214], [6.34, 4.483, 1.071], [4.226, 0.0, 5.357], [4.226, 1.494, 7.499], [6.34, 2.988, 7.499], [6.34, 4.483, 5.357], [4.226, 5.977, 1.071], [4.226, 7.471, 3.214], [6.34, 8.966, 3.214], [6.34, 10.46, 1.071], [4.226, 5.977, 5.357], [4.226, 7.471, 7.499], [6.34, 8.966, 7.499], [6.34, 10.46, 5.357]]}, "structure_after_relaxing": {"cell_A": [[8.453, 0.0, 0.0], [0.0, 11.954, 0.0], [0.0, 0.0, 8.575]], "symbols": ["Al", "Sb", "Ga", "As", "Ga", "Sb", "Ga", "Sb", "Ga", "Sb", "Ga", "As", "Ga", "Sb", "Ga", "Sb", "Ga", "Sb", "Al", "As", "Ga", "Sb", "Ga", "Sb", "Ga", "Sb", "Ga", "Sb", "Ga", "Sb", "Ga", "Sb"], "positions_A": [[0.117, -0.089, 1.072], [0.017, 1.511, 3.166], [2.113, 3.069, 3.116], [2.112, 4.478, 1.073], [0.005, 0.063, 5.362], [0.016, 1.517, 7.552], [2.113, 3.077, 7.602], [2.114, 4.473, 5.358], [0.003, 5.836, 1.072], [0.016, 7.439, 3.171], [2.116, 9.019, 3.11], [2.124, 10.437, 1.069], [0.016, 6.011, 5.365], [0.018, 7.442, 7.553], [2.116, 9.021, 7.607], [2.112, 10.455, 5.36], [4.128, -0.077, 1.073], [4.207, 1.508, 3.164], [6.339, 3.064, 3.085], [6.339, 4.484, 1.061], [4.219, 0.059, 5.362], [4.207, 1.513, 7.556], [6.337, 3.05, 7.615], [6.337, 4.48, 5.366], [4.223, 5.835, 1.072], [4.209, 7.435, 3.173], [6.336, 8.944, 3.199], [6.334, 10.451, 1.07], [4.208, 6.011, 5.365], [4.207, 7.438, 7.551], [6.336, 8.943, 7.516], [6.339, 10.459, 5.358]]}}, "superlattice_before_relaxing": {"cell_A": [[8.453, 0.0, 0.0], [0.0, 11.954, 0.0], [0.0, 0.0, 34.097]], "symbols": ["Cd", "S", "Cd", "S", "Cd", "S", "Cd", "S", "Cd", "S", "Cd", "S", "Cd", "S", "Cd", "Te", "Cd", "S", "Cd", "S", "Cd", "S", "Cd", "Te", "Cd", "S", "Cd", "S", "Cd", "S", "Cd", "Te", "Cd", "S", "Cd", "S", "Cd", "S", "Cd", "S", "Cd", "S", "Cd", "S", "Cd", "S", "Cd", "Te", "Cd", "S", "Cd", "S", "Cd", "S", "Cd", "Te", "Cd", "S", "Cd", "S", "Cd", "S", "Cd", "Te", "Al", "Sb", "Ga", "As", "Ga", "Sb", "Ga", "Sb", "Ga", "Sb", "Ga", "As", "Ga", "Sb", "Ga", "Sb", "Ga", "Sb", "Al", "As", "Ga", "Sb", "Ga", "Sb", "Ga", "Sb", "Ga", "Sb", "Ga", "Sb", "Ga", "Sb", "Al", "Sb", "Ga", "As", "Ga", "Sb", "Ga", "Sb", "Ga", "Sb", "Ga", "As", "Ga", "Sb", "Ga", "Sb", "Ga", "Sb", "Al", "As", "Ga", "Sb", "Ga", "Sb", "Ga", "Sb", "Ga", "Sb", "Ga", "Sb", "Ga", "Sb"], "positions_A": [[0.012, 11.905, 1.059], [0.039, 1.539, 3.079], [2.113, 3.043, 3.161], [2.113, 4.477, 1.059], [8.452, 0.296, 5.296], [0.039, 1.539, 7.513], [2.113, 3.043, 7.431], [2.113, 4.478, 5.296], [0.006, 5.891, 1.059], [0.021, 7.419, 3.101], [2.113, 8.869, 3.013], [2.113, 10.47, 1.059], [0.141, 6.108, 5.296], [0.021, 7.419, 7.491], [2.113, 8.869, 7.58], [2.113, 10.453, 5.296], [4.215, 11.905, 1.059], [4.188, 1.539, 3.079], [6.34, 2.891, 3.017], [6.34, 4.491, 1.059], [4.227, 0.296, 5.296], [4.188, 1.539, 7.513], [6.34, 2.891, 7.576], [6.34, 4.478, 5.296], [4.22, 5.891, 1.059], [4.206, 7.419, 3.101], [6.34, 8.835, 3.031], [6.34, 10.46, 1.059], [4.085, 6.108, 5.296], [4.206, 7.419, 7.491], [6.34, 8.835, 7.561], [6.34, 10.453, 5.296], [0.012, 11.905, 9.533], [0.039, 1.539, 11.553], [2.113, 3.043, 11.635], [2.113, 4.477, 9.533], [8.452, 0.296, 13.77], [0.039, 1.539, 15.987], [2.113, 3.043, 15.905], [2.113, 4.478, 13.77], [0.006, 5.891, 9.533], [0.021, 7.419, 11.575], [2.113, 8.869, 11.487], [2.113, 10.47, 9.533], [0.141, 6.108, 13.77], [0.021, 7.419, 15.965], [2.113, 8.869, 16.053], [2.113, 10.453, 13.77], [4.215, 11.905, 9.533], [4.188, 1.539, 11.553], [6.34, 2.891, 11.49], [6.34, 4.491, 9.533], [4.227, 0.296, 13.77], [4.188, 1.539, 15.987], [6.34, 2.891, 16.05], [6.34, 4.478, 13.77], [4.22, 5.891, 9.533], [4.206, 7.419, 11.575], [6.34, 8.835, 11.505], [6.34, 10.46, 9.533], [4.085, 6.108, 13.77], [4.206, 7.419, 15.965], [6.34, 8.835, 16.035], [6.34, 10.453, 13.77], [0.117, 11.865, 18.019], [0.017, 1.511, 20.114], [2.113, 3.069, 20.064], [2.112, 4.478, 18.021], [0.005, 0.063, 22.31], [0.016, 1.517, 24.5], [2.113, 3.077, 24.55], [2.114, 4.473, 22.306], [0.003, 5.836, 18.02], [0.016, 7.439, 20.119], [2.116, 9.019, 20.058], [2.124, 10.437, 18.017], [0.016, 6.011, 22.313], [0.018, 7.442, 24.501], [2.116, 9.021, 24.555], [2.112, 10.455, 22.308], [4.128, 11.877, 18.02], [4.207, 1.508, 20.112], [6.339, 3.064, 20.033], [6.339, 4.484, 18.009], [4.219, 0.059, 22.31], [4.207, 1.513, 24.504], [6.337, 3.05, 24.562], [6.337, 4.48, 22.314], [4.223, 5.835, 18.02], [4.209, 7.435, 20.12], [6.336, 8.944, 20.147], [6.334, 10.451, 18.018], [4.208, 6.011, 22.313], [4.207, 7.438, 24.499], [6.336, 8.943, 24.464], [6.339, 10.459, 22.306], [0.117, 11.865, 26.594], [0.017, 1.511, 28.689], [2.113, 3.069, 28.639], [2.112, 4.478, 26.596], [0.005, 0.063, 30.885], [0.016, 1.517, 33.075], [2.113, 3.077, 33.124], [2.114, 4.473, 30.881], [0.003, 5.836, 26.595], [0.016, 7.439, 28.693], [2.116, 9.019, 28.632], [2.124, 10.437, 26.592], [0.016, 6.011, 30.888], [0.018, 7.442, 33.076], [2.116, 9.021, 33.13], [2.112, 10.455, 30.883], [4.128, 11.877, 26.595], [4.207, 1.508, 28.686], [6.339, 3.064, 28.608], [6.339, 4.484, 26.584], [4.219, 0.059, 30.884], [4.207, 1.513, 33.079], [6.337, 3.05, 33.137], [6.337, 4.48, 30.888], [4.223, 5.835, 26.595], [4.209, 7.435, 28.695], [6.336, 8.944, 28.722], [6.334, 10.451, 26.592], [4.208, 6.011, 30.888], [4.207, 7.438, 33.074], [6.336, 8.943, 33.039], [6.339, 10.459, 30.881]]}, "superlattice_after_relaxing": {"cell_A": [[8.453, 0.0, 0.0], [0.0, 11.954, 0.0], [0.0, 0.0, 34.097]], "symbols": ["Cd", "S", "Cd", "S", "Cd", "S", "Cd", "S", "Cd", "S", "Cd", "S", "Cd", "S", "Cd", "Te", "Cd", "S", "Cd", "S", "Cd", "S", "Cd", "Te", "Cd", "S", "Cd", "S", "Cd", "S", "Cd", "Te", "Cd", "S", "Cd", "S", "Cd", "S", "Cd", "S", "Cd", "S", "Cd", "S", "Cd", "S", "Cd", "Te", "Cd", "S", "Cd", "S", "Cd", "S", "Cd", "Te", "Cd", "S", "Cd", "S", "Cd", "S", "Cd", "Te", "Al", "Sb", "Ga", "As", "Ga", "Sb", "Ga", "Sb", "Ga", "Sb", "Ga", "As", "Ga", "Sb", "Ga", "Sb", "Ga", "Sb", "Al", "As", "Ga", "Sb", "Ga", "Sb", "Ga", "Sb", "Ga", "Sb", "Ga", "Sb", "Ga", "Sb", "Al", "Sb", "Ga", "As", "Ga", "Sb", "Ga", "Sb", "Ga", "Sb", "Ga", "As", "Ga", "Sb", "Ga", "Sb", "Ga", "Sb", "Al", "As", "Ga", "Sb", "Ga", "Sb", "Ga", "Sb", "Ga", "Sb", "Ga", "Sb", "Ga", "Sb"], "positions_A": [[-0.001, 11.784, 1.087], [0.039, 1.354, 3.153], [2.112, 2.851, 3.151], [2.112, 4.309, 1.021], [8.452, 0.08, 5.351], [0.037, 1.33, 7.552], [2.113, 2.834, 7.431], [2.113, 4.27, 5.301], [0.003, 5.792, 1.022], [0.031, 7.195, 3.158], [2.112, 8.646, 2.923], [2.112, 10.3, 0.969], [0.135, 5.892, 5.352], [0.02, 7.216, 7.527], [2.113, 8.681, 7.541], [2.113, 10.234, 5.231], [4.225, 11.785, 1.084], [4.186, 1.353, 3.152], [6.339, 2.687, 2.924], [6.338, 4.315, 0.942], [4.226, 0.08, 5.351], [4.189, 1.33, 7.552], [6.339, 2.698, 7.549], [6.339, 4.255, 5.243], [4.221, 5.792, 1.022], [4.194, 7.195, 3.159], [6.339, 8.576, 2.99], [6.339, 10.279, 1.051], [4.091, 5.892, 5.353], [4.206, 7.216, 7.527], [6.34, 8.639, 7.521], [6.339, 10.237, 5.243], [0.013, 11.688, 9.567], [0.036, 1.31, 11.599], [2.116, 2.81, 11.632], [2.113, 4.262, 9.543], [8.457, 0.044, 13.805], [0.064, 1.416, 16.007], [2.137, 3.031, 16.025], [2.113, 4.255, 13.754], [0.005, 5.682, 9.568], [0.019, 7.205, 11.616], [2.115, 8.66, 11.509], [2.114, 10.245, 9.537], [0.137, 5.864, 13.794], [0.058, 7.203, 16.014], [2.117, 8.779, 16.237], [2.122, 10.211, 13.822], [4.215, 11.689, 9.569], [4.193, 1.309, 11.602], [6.339, 2.677, 11.51], [6.34, 4.268, 9.541], [4.227, 0.067, 13.826], [4.172, 1.408, 16.024], [6.327, 2.831, 16.263], [6.342, 4.225, 13.823], [4.222, 5.681, 9.566], [4.21, 7.203, 11.614], [6.34, 8.63, 11.482], [6.34, 10.246, 9.51], [4.092, 5.86, 13.79], [4.165, 7.195, 16.012], [6.333, 8.606, 16.07], [6.335, 10.216, 13.762], [0.107, 12.063, 17.889], [0.003, 1.698, 20.03], [2.107, 3.249, 20.092], [2.113, 4.646, 18.073], [0.002, 0.277, 22.253], [0.014, 1.729, 24.456], [2.112, 3.288, 24.559], [2.115, 4.676, 22.311], [0.014, 5.982, 18.017], [0.013, 7.68, 20.063], [2.11, 9.274, 20.105], [2.102, 10.637, 18.064], [0.019, 6.223, 22.253], [0.021, 7.651, 24.457], [2.115, 9.231, 24.567], [2.111, 10.679, 22.344], [4.135, 12.015, 17.96], [4.218, 1.704, 20.042], [6.342, 3.279, 20.103], [6.34, 4.675, 18.106], [4.222, 0.272, 22.26], [4.209, 1.727, 24.464], [6.337, 3.262, 24.577], [6.336, 4.699, 22.349], [4.212, 5.982, 18.022], [4.211, 7.686, 20.062], [6.34, 9.207, 20.166], [6.349, 10.596, 17.968], [4.205, 6.226, 22.248], [4.203, 7.648, 24.455], [6.335, 9.15, 24.493], [6.34, 10.675, 22.341], [0.115, 12.078, 26.558], [0.02, 1.729, 28.652], [2.113, 3.294, 28.651], [2.112, 4.691, 26.598], [0.007, 0.269, 30.836], [-0.009, 1.616, 33.071], [2.112, 3.123, 33.076], [2.112, 4.677, 30.92], [0.002, 6.048, 26.554], [0.02, 7.637, 28.662], [2.116, 9.22, 28.611], [2.123, 10.652, 26.586], [0.012, 6.228, 30.869], [-0.009, 7.635, 33.063], [2.112, 9.142, 33.014], [2.112, 10.667, 30.841], [4.13, 12.09, 26.557], [4.204, 1.725, 28.647], [6.339, 3.273, 28.587], [6.339, 4.699, 26.578], [4.218, 0.267, 30.832], [4.233, 1.616, 33.067], [6.339, 3.146, 33.0], [6.338, 4.694, 30.853], [4.221, 6.047, 26.554], [4.203, 7.631, 28.666], [6.335, 9.133, 28.756], [6.335, 10.655, 26.624], [4.212, 6.226, 30.874], [4.233, 7.636, 33.065], [6.339, 9.172, 33.075], [6.339, 10.678, 30.901]]}, "run_times": ["r²SCAN+rVV10 relaxation of a strained layer in VASP, 2 runs (32 atoms): 1,298 to 2,030 s each on 16 vCPUs (AMD EPYC).", "r²SCAN and HSE06 levels of a strained layer in VASP, 2 runs (32 atoms): 2,436 to 3,845 s each on 16 vCPUs (AMD EPYC).", "r²SCAN levels of a strained layer, without and with spin–orbit coupling, in VASP, 2 runs (32 atoms): 972 to 1,094 s each on 16 vCPUs (AMD EPYC).", "r²SCAN relaxation of the superlattice in VASP (128 atoms): 4,550 s on 60 vCPUs (AMD EPYC)."]}